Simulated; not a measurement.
{"formula": "CaB2O(OH)6·2H2O", "space_group": "P-1", "property": "point defect", "of": {"defect": "B vacancy", "site_is_one_of": [["B", "2i", 0.1244, 0.8219, 0.8435], ["B", "2i", 0.3499, 0.4991, 0.7926]]}, "method": {"name": "r²SCAN+rVV10 supercell at one k-point, searched from several starting structures in PBEsol, corrected for its size, and set against HSE06's band edges", "program": "VASP 6.6.1, with our DFT code for the band edges and the permittivity, and pydefect 0.10.1 for the correction"}, "notes": ["Charges from +3 to −3 were calculated, in a supercell of 132 atoms whose images lie 8.9 Å apart. There, at one mean-value k-point, away from Γ, VASP relaxed 56 defect structures with PBEsol, and then, with r²SCAN+rVV10, the best at each charge that the defect held. A relaxation stops, often at its first step in the second functional, once it is predicted to gain under 4 meV more in the first or 8 meV in the second, and that gain is counted. One that runs out of steps may have up to 50 meV left. The size correction (after Kumagai and Oba) uses a static permittivity of 4.9 to 6.3 by axis.", "Only the nearest neighbours are listed, so longer bonds may be left out.", "The remaining notes are on the crystal's structure and ground state.", "The gap in r²SCAN+rVV10 is typically 20 to 30% too narrow, by our tests."], "caution": "Some of these results are doubtful; see the notes after them.", "structure": {"cell": {"a": 6.451, "b": 7.709, "c": 8, "alpha": 68.81, "beta": 68.27, "gamma": 74.08}, "sites": [["Ca", "2i", 0.0952, 0.501, 0.2366], ["H", "2i", 0.0873, 0.1766, 0.6062], ["H", "2i", 0.1525, 0.7513, 0.4205], ["H", "2i", 0.2106, 0.1952, 0.0451], ["H", "2i", 0.1781, 0.8999, 0.0422], ["H", "2i", 0.2625, 0.9954, 0.2731], ["H", "2i", 0.3063, 0.934, 0.4763], ["H", "2i", 0.3805, 0.982, 0.6937], ["H", "2i", 0.4078, 0.2663, 0.7043], ["H", "2i", 0.3975, 0.4197, 0.4464], ["H", "2i", 0.5083, 0.3243, 0.9939], ["B", "2i", 0.1244, 0.8219, 0.8435], ["B", "2i", 0.3499, 0.4991, 0.7926], ["O", "2i", 0.0138, 0.7068, 0.4422], ["O", "2i", 0.1186, 0.0944, 0.1175], ["O", "2i", 0.1522, 0.6461, 0.8058], ["O", "2i", 0.2061, 0.784, 0.006], ["O", "2i", 0.2412, 0.9692, 0.6814], ["O", "2i", 0.3016, 0.3845, 0.6995], ["O", "2i", 0.3557, 0.3832, 0.9857], ["O", "2i", 0.3619, 0.9123, 0.3503], ["O", "2i", 0.4319, 0.4363, 0.3124]], "relaxed_in": "r²SCAN+rVV10", "starting_structure": "a measured one from the Crystallography Open Database"}, "values": {"stable_charges": null, "transition_levels": null, "formation_energy_with_fermi_level_at_valence_band_top_eV": null, "formation_energy_with_fermi_level_in_mid_gap_eV": null}, "ground_state": {"method": "r²SCAN+rVV10", "program": "our DFT code", "energy_above_hull_meV_per_atom": 0, "magnetic_order": "none"}, "notes_on_the_results": {"notes": ["The band edges are HSE06's, by our DFT code, 7.3 eV apart. Aligned by the mean electrostatic potential, HSE06's valence-band top lies 0.85 eV below r²SCAN+rVV10's, and its conduction-band bottom 0.56 eV above r²SCAN+rVV10's, whose gap is 5.87 eV with the supercell's settings. Unless it is said below, a deep level stays put while those edges move, so its depth changes by that edge's shift.", "The defect's levels aren't settled, since at a charge of +3, +2, +1, 0, −1 and −2 a run didn't finish or didn't settle.", "The study goes on without counting those runs of the defect, so none of the numbers below is settled. That leaves no calculated state at a charge of +3, +2 and 0, though one there may be stable. It may lie far lower, so any formation energy below may be far too high, and any charge beyond those that were calculated is a guess. As the Fermi level rises through the gap, the defect's charge goes from +1 to −1, then −3. (+1/−1) isn't settled: at a charge of 0, a state that holds its hole may be missing. Whatever that state's energy, the charges +1 and −1 cross 1.81 eV above the valence-band top and 5.46 eV below the conduction-band bottom, so the acceptor level is at least that deep. The charge of +1 may not be stable at all, since the state at a charge of 0 may lie lower. (−1/−3) lies 3.68 eV above the valence-band top and 3.59 eV below the conduction-band bottom. It takes more than one electron at once (negative U), and there the charge −2 lies 0.51 eV higher.", "At a charge of −3, one H atom nearby moves 1.1 Å towards the site, and then has 1 O at 0.98 Å, while one other H atom moves 0.7 Å. At a charge of −1, one H atom nearby moves 1.7 Å, into the empty site, and then has 1 O at 1.07 Å, while one other H atom moves 1.4 Å towards the site, and two O have formed a bond of 1.50 Å. At a charge of +1, one H atom nearby moves 2.2 Å, into the empty site, and then has 1 O at 0.98 Å, and 3 atoms have between them formed 2 O–O bonds of 1.38 to 1.55 Å.", "Formation energy, not settled: 2.32 eV with the Fermi level in mid-gap (2.34 eV at the valence-band top and −8.50 eV at the conduction-band bottom), under the conditions of growth that favour the defect most, with a chemical potential, counted from the element at 0 K, of −5.43 eV for B, in equilibrium with O₂ gas at 1000 K and 1 bar, solid H₂O from the Materials Project and solid Ca(OH)₂ from the Materials Project. Under the conditions that favour it least, it costs 1.51 eV more. Where the energy is below zero, the defect would form until it had moved the Fermi level.", "At a charge of +3, +2, +1, 0, −1 and −2 at least one starting structure didn't settle, or rearranged the whole cell, and is left out. It didn't settle on every site, so a lower one may have been missed. At a charge of −1 or above, the vacancy's holes can bond the anions around it in many ways. So further starting structures brought those anions together, or moved one towards the empty site. The most promising new structures, if any, were also relaxed in r²SCAN+rVV10, and count where it finds them clearly lower. A still lower one isn't ruled out.", "These further numbers aren't settled. With a calculated band mass of 12 free-electron masses, a hydrogen-like model would bind the hole at a charge of 0 by roughly 4.9 eV, though it doesn't hold for so tight an orbit."], "on_the_method": {"known_error": "This sort of defect wasn't checked systematically, but donors' levels deeper than 0.1 eV were 0.4 eV from measured ones on average, and anion vacancies' 0.6 eV; formation energies were 0.5 eV off for Schottky and Frenkel pairs, nearly all in halides, and a like calculation of neutral oxygen vacancies was 0.8 eV off."}}, "run_times": {"this_property": ["Our DFT code, r²SCAN single point, 2 runs (44 atoms): 8 s (36 k-points) and 16 s (120 k-points) on 16 vCPUs (AMD EPYC).", "Our DFT code, r²SCAN single point with band energies, 2 runs (44 atoms, 36 k-points): 9 s (bands at 29 k-points) and 25 s (bands at 144 k-points) on 16 vCPUs (AMD EPYC).", "Our DFT code, HSE06 single point with band energies (44 atoms, 3×3×3 k-mesh, bands at 1 k-point): 2.5 min on 16 vCPUs (AMD EPYC).", "Our DFT code, r²SCAN single point with band energies (44 atoms, 64 k-points, bands at 4 k-points): 12 s on 16 vCPUs (AMD EPYC).", "Our DFT code, r²SCAN DFPT Γ-point phonons, permittivity and Born charges with their ground state (44 atoms, 36 k-points, further k-points of its own for the field's response): 1.8 min on 16 vCPUs (AMD EPYC).", "pydefect, finite-size charge corrections, 66 runs: 2 to 4 s each on 4 vCPUs, summing to 2.9 min.", "Its runs, timed or not, include those on the perfect crystal, and any on an element, but not those behind its hull of competing phases."]}}